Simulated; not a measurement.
{"series": "H replaced by F (1/2 for each (1×1) cell), on H-ended (110) faces of the class: group IV", "what_changes": "the material, and with it the slab's cell and thickness", "about": "These values are gathered from the members' own records, and the series may have further members that aren't given here. A pair of members is compared in the methods that have both. The methods disagree on it if two put it in opposite orders, each by more than any stated margin, and it's otherwise too close to tell if one is within that margin. Signs are counted likewise. A percentage is null where the mean size is within the margin. Agreement between methods doesn't show that they're right.", "quantities": [{"quantity": "the mean energy of H(surface) + HF(g) → F(surface) + H₂(g), in eV", "methods_and_checks": ["r²SCAN+rVV10, on the lowest structures that a search on learned potentials and DFT's relaxations found. A mean or a change counts from the starting surface. RPBE, rev-vdW-DF2 and HSE06 are single points on the r²SCAN+rVV10 structures and lattice, and of those only rev-vdW-DF2 has dispersion. The cell keeps the untreated lattice, so a modified layer can be strained. Energies have no zero-point, thermal or spin–orbit terms, and none is a barrier. Against measurements, r²SCAN+rVV10 overbound atoms on metals by a mean 12% of their bonds (28% for halogens), where RPBE erred by 5%, and its shifts of levels were off by 38%. Both missed our marks. No binding energy was checked on a semiconductor."], "members": [{"member": "Ge(110), with one H on each top Ge atom, at 2.2 per nm²", "note": "The added atoms lie on the surface, and break none of its back bonds.", "r²SCAN+rVV10": -0.43, "RPBE": -0.34, "rev-vdW-DF2": -0.45, "HSE06": -0.22}, {"member": "Si(110), with one H on each top Si atom, at 2.4 per nm²", "note": "The added atoms lie on the surface, and break none of its back bonds.", "r²SCAN+rVV10": -1.02, "RPBE": -0.84, "rev-vdW-DF2": -0.99, "HSE06": -0.82}], "agreement": {"margin": 0.03, "all methods": {"on_each_member's_sign": {"agree": 2, "disagree": 0}, "on_each_pair's_order": {"agree": 1, "disagree": 0}}, "RPBE against r²SCAN+rVV10": {"on_each_member's_sign": {"agree": 2, "disagree": 0}, "on_each_pair's_order": {"agree": 1, "disagree": 0}, "mean_difference": 0.135, "mean_absolute_difference_as_percent_of_the_mean_size": 18.6, "mean_absolute_difference_in_changes_between_members_as_percent_of_their_mean_size": 15.3}, "rev-vdW-DF2 against r²SCAN+rVV10": {"on_each_member's_sign": {"agree": 2, "disagree": 0}, "on_each_pair's_order": {"agree": 1, "disagree": 0}, "mean_difference": 0.005, "mean_absolute_difference_as_percent_of_the_mean_size": 3.4, "mean_absolute_difference_in_changes_between_members_as_percent_of_their_mean_size": 8.5}, "HSE06 against r²SCAN+rVV10": {"on_each_member's_sign": {"agree": 2, "disagree": 0}, "on_each_pair's_order": {"agree": 1, "disagree": 0}, "mean_difference": 0.205, "mean_absolute_difference_as_percent_of_the_mean_size": 28.3, "mean_absolute_difference_in_changes_between_members_as_percent_of_their_mean_size": 1.7}}}, {"quantity": "the rise of the vacuum level over the slab's inside, in eV", "methods_and_checks": ["r²SCAN+rVV10, on the lowest structures that a search on learned potentials and DFT's relaxations found. A mean or a change counts from the starting surface. RPBE, rev-vdW-DF2 and HSE06 are single points on the r²SCAN+rVV10 structures and lattice, and of those only rev-vdW-DF2 has dispersion. The cell keeps the untreated lattice, so a modified layer can be strained. Energies have no zero-point, thermal or spin–orbit terms, and none is a barrier. Against measurements, r²SCAN+rVV10 overbound atoms on metals by a mean 12% of their bonds (28% for halogens), where RPBE erred by 5%, and its shifts of levels were off by 38%. Both missed our marks. No binding energy was checked on a semiconductor."], "members": [{"member": "Ge(110), with one H on each top Ge atom, at 2.2 per nm²", "r²SCAN+rVV10": 0.64, "RPBE": 0.61, "rev-vdW-DF2": 0.62, "HSE06": 0.67}, {"member": "Si(110), with one H on each top Si atom, at 2.4 per nm²", "r²SCAN+rVV10": 0.42, "RPBE": 0.4, "rev-vdW-DF2": 0.42, "HSE06": 0.45}], "agreement": {"margin": 0.03, "all methods": {"on_each_member's_sign": {"agree": 2, "disagree": 0}, "on_each_pair's_order": {"agree": 1, "disagree": 0}}, "RPBE against r²SCAN+rVV10": {"on_each_member's_sign": {"agree": 2, "disagree": 0}, "on_each_pair's_order": {"agree": 1, "disagree": 0}, "mean_difference": -0.025, "mean_absolute_difference_as_percent_of_the_mean_size": 4.7, "mean_absolute_difference_in_changes_between_members_as_percent_of_their_mean_size": 4.5}, "rev-vdW-DF2 against r²SCAN+rVV10": {"on_each_member's_sign": {"agree": 2, "disagree": 0}, "on_each_pair's_order": {"agree": 1, "disagree": 0}, "mean_difference": -0.01, "mean_absolute_difference_as_percent_of_the_mean_size": 1.9, "mean_absolute_difference_in_changes_between_members_as_percent_of_their_mean_size": 9.1}, "HSE06 against r²SCAN+rVV10": {"on_each_member's_sign": {"agree": 2, "disagree": 0}, "on_each_pair's_order": {"agree": 1, "disagree": 0}, "mean_difference": 0.03, "mean_absolute_difference_as_percent_of_the_mean_size": 5.7, "mean_absolute_difference_in_changes_between_members_as_percent_of_their_mean_size": 0.0}}}]}